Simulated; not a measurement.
{"formula": "GdNi2Sn2", "space_group": "P4/nmm", "property": "altermagnetism and spin splitting", "method": {"name": "r²SCAN", "program": "dft", "known_error": "Its classing of a given order agreed with a second analysis for all 137 antiferromagnets in our tests, so it is as sure as the calculated order and structure."}, "notes": ["The values leave out spin–orbit coupling.", "The remaining notes are on the crystal's structure and ground state.", "r²SCAN can choose the wrong magnetic order in a metal."], "structure": {"origin_choice": 2, "cell": {"a": 4.365, "c": 10.104}, "sites": [["Gd", "2c", 0.25, 0.25, 0.2373], ["Ni", "2a", 0.75, 0.25, 0], ["Ni", "2c", 0.25, 0.25, 0.629], ["Sn", "2b", 0.75, 0.25, 0.5], ["Sn", "2c", 0.25, 0.25, 0.8741]], "relaxed_in": "r²SCAN", "starting_structure": "a calculated one from the Open Quantum Materials Database"}, "values": {"is_altermagnet": false, "largest_spin_moment_within_a_sphere_μB": 7.13}, "ground_state": {"method": "r²SCAN", "program": "dft", "energy_above_hull_meV_per_atom": 0, "magnetic_order": "antiferromagnetic"}, "notes_on_the_results": {"notes": ["In the calculated order, spins are opposed in all of the Gd–Gd pairs at 4.37 Å and in half at 5.70 Å. The real crystal's pattern can be another.", "It isn't an altermagnet, since a translation takes one spin's atoms to the other's, which makes the two spins' bands the same at every k-point. None of the orders that were searched is one."]}}